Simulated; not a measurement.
{"material": "amorphous LaAlO₃", "defect": "W in place of Al", "method": "These results are calculated by density functional theory, in the hybrid HSE06 unless a key names another functional. The film is modelled by 6 periodic cells, with no surface, which were chosen from 8 for a low energy and a wide gap. First the learned potential PET-MAD-S 1.6 quenched them from the melt at about 60 K/ps, with springs to keep hot anions from pairing. r²SCAN then aged each by keeping whichever of over 100 local disturbances lowered it, and r²SCAN+rVV10 relaxed it to zero stress. Plain r²SCAN then relaxed its atoms once more. Each site is a random Al atom of a cell. The film only relaxes about the defect, and isn't melted or annealed with it, so an impurity that was there during growth may be bonded otherwise. Our plane-wave PAW DFT code relaxed each charge at fixed volume and spin, first in r²SCAN (500 eV) from distorted starts and from the neighbouring charges' structures, and then in HSE06 (450 eV) from the best of those, at the k-point (¼, ¼, ¼), with Γ too for the band edges. Spin–orbit coupling and zero-point motion are left out. Charged cells have Kumagai and Oba's correction, and vertical levels that of Gake et al., both in our own code, with the film's dielectric constants from perturbation theory in r²SCAN, at Γ in one to three of its cells. A carrier that is trapped away from the defect gets a point charge of its own, even in a neutral cell. With a distant carrier the correction is rough, and can be off by more than the error stated below.", "known_error": "In our tests, mostly on vacancies, H and main-group guests in oxides and nitrides, a site's thermodynamic level in HSE06 moved by 0.05 eV in VASP at the same structures (root mean square), by 0.2 in a cell four times as large, and by 0.2 with 60% more starts, which moved a mean of six sites by 0.1. Most hardly moved, and a few by 1 eV or more. Those starts moved HSE06's vertical levels by 0.4 eV, and formation energies in both HSE06 and r²SCAN by 0.2, apart from two sites in Si₃N₄. Where we compared them, HSE06's gaps of such cells lay from about 1.5 eV under measured ones (SiO₂ and AlN) to about 1 over (Nb₂O₅), so whether a level near an edge is in a real film's gap isn't settled.", "check_against_measurements": "In HSE06, eleven vertical levels in amorphous oxides were 0.9 eV from measured absorption, photoemission and detrapping energies (root mean square), which misses our bar of 0.6, though an absorption also has the attraction that these leave out. The error in a change was 1.2 eV, against 2.1 for predicting none. HSE06's thermodynamic levels in two silicate glasses failed against redox potentials in melts: under 80% of pairs were in order, and changes were worse than predicting none. A melt compensates each charge and these cells don't, and the errors follow the defect's charge, by about 1 eV for each unit.", "definitions": "A level is the Fermi level at which two relaxed charges are equal in energy, whatever barrier lies between them. A vertical level keeps the atoms of its first charge, and has no attraction between electron and hole. Each method's edges are its own highest filled and lowest empty levels of the same cell with nothing added. They can be tail states, and they and the film's own traps can lie on the miscoordinated atoms that a fast quench leaves. U is the level at which a charge gains an electron less that at which it loses one. It is given only at sites where every carrier is on or beside the defect, and the spin on the W changes in both steps with no bond between anions made or broken, so its mean needn't be the difference of the mean levels. A carrier counts as spread if under about half of it lies in a sphere of 15 atoms' volume. So small a cell can't hold a shallow, hydrogen-like state. A state with no unpaired electron is spin-restricted. Each method has its own state of each charge, which is the lowest that it found, except that one with a spread carrier has to be 0.7 eV lower to count, and one with a carrier trapped elsewhere 0.5 eV. Charges that weren't tried can be lower, as the film itself can trap further carriers. A bond is any contact within 0.45 Å of the covalent radii's sum that no third atom bridges at over 80°. But two cations, or two anions, that have two N or O neighbours in common count as bonded only if they share a filled orbital near the gap. Formation energies have the Fermi level at the method's own valence edge, and exchange atoms with bcc W and fcc Al. They leave out what the glass itself gained, where undoing the defect shows a gain. If the W held all the change, its formal valence would be the charge plus 3.", "charges_tried": ["+3", "+2", "+1", "0", "−1"], "sites": 6, "levels": [{"charges": "+3/+2", "above_valence_edge_in_hse06_ev": {"mean": 2.51, "standard_deviation": 0.2, "sites": 6}, "below_conduction_edge_in_hse06_ev": {"mean": 2.75, "standard_deviation": 0.21, "sites": 6}, "above_valence_edge_by_site_in_hse06_ev": [2.61, 2.28, 2.3, 2.8, 2.54, 2.55], "above_valence_edge_in_r2scan_ev": {"mean": 1.87, "standard_deviation": 0.23, "sites": 6}}, {"charges": "+2/+1", "above_valence_edge_in_hse06_ev": {"mean": 3.22, "standard_deviation": 0.39, "sites": 6}, "below_conduction_edge_in_hse06_ev": {"mean": 2.04, "standard_deviation": 0.43, "sites": 6}, "above_valence_edge_by_site_in_hse06_ev": [3.62, 2.59, 2.91, 3.45, 3.31, 3.47], "above_valence_edge_in_r2scan_ev": {"mean": 2.47, "standard_deviation": 0.36, "sites": 6}}, {"charges": "+1/0", "above_valence_edge_in_hse06_ev": {"mean": 3.53, "standard_deviation": 0.36, "sites": 6}, "below_conduction_edge_in_hse06_ev": {"mean": 1.74, "standard_deviation": 0.37, "sites": 6}, "above_valence_edge_by_site_in_hse06_ev": [3.87, 3.78, 3.28, 3.51, 3.78, 2.94], "above_valence_edge_in_r2scan_ev": {"mean": 2.76, "standard_deviation": 0.31, "sites": 6}}, {"charges": "0/−1", "above_valence_edge_in_hse06_ev": {"mean": 4.18, "standard_deviation": 0.25, "sites": 6}, "below_conduction_edge_in_hse06_ev": {"mean": 1.09, "standard_deviation": 0.27, "sites": 6}, "above_valence_edge_by_site_in_hse06_ev": [4.4, 4.42, 3.77, 4.24, 4.24, 4.03], "above_valence_edge_in_r2scan_ev": {"mean": 3.38, "standard_deviation": 0.22, "sites": 6}}, {"charges": "+2/0", "above_valence_edge_in_hse06_ev": {"mean": 3.38, "standard_deviation": 0.25, "sites": 6}, "below_conduction_edge_in_hse06_ev": {"mean": 1.89, "standard_deviation": 0.28, "sites": 6}, "above_valence_edge_by_site_in_hse06_ev": [3.74, 3.19, 3.1, 3.48, 3.55, 3.2], "above_valence_edge_in_r2scan_ev": {"mean": 2.61, "standard_deviation": 0.23, "sites": 6}}], "vertical_levels": [{"from_charge": "+3", "to_charge": "+2", "above_valence_edge_in_hse06_ev": {"mean": 4.0, "standard_deviation": 0.05, "sites": 6}, "below_conduction_edge_in_hse06_ev": {"mean": 1.27, "standard_deviation": 0.07, "sites": 6}, "above_valence_edge_by_site_in_hse06_ev": [3.91, 4.01, 4.07, 4.0, 3.99, 4.01]}, {"from_charge": "+2", "to_charge": "+3", "above_valence_edge_in_hse06_ev": {"mean": 1.11, "standard_deviation": 0.38, "sites": 6}, "below_conduction_edge_in_hse06_ev": {"mean": 4.16, "standard_deviation": 0.39, "sites": 6}, "above_valence_edge_by_site_in_hse06_ev": [1.35, 0.41, 0.98, 1.44, 1.15, 1.29]}, {"from_charge": "+2", "to_charge": "+1", "above_valence_edge_in_hse06_ev": {"mean": 4.56, "standard_deviation": 0.35, "sites": 6}, "below_conduction_edge_in_hse06_ev": {"mean": 0.71, "standard_deviation": 0.36, "sites": 6}, "above_valence_edge_by_site_in_hse06_ev": [4.88, 3.91, 4.55, 4.8, 4.52, 4.69]}, {"from_charge": "+1", "to_charge": "+2", "above_valence_edge_in_hse06_ev": {"mean": 1.53, "standard_deviation": 0.67, "sites": 6}, "below_conduction_edge_in_hse06_ev": {"mean": 3.73, "standard_deviation": 0.68, "sites": 6}, "above_valence_edge_by_site_in_hse06_ev": [2.35, 1.39, 0.91, 1.91, 2.01, 0.63]}, {"from_charge": "+1", "to_charge": "0", "above_valence_edge_in_hse06_ev": {"mean": 5.1, "standard_deviation": 0.32, "sites": 5}, "below_conduction_edge_in_hse06_ev": {"mean": 0.17, "standard_deviation": 0.29, "sites": 5}, "above_valence_edge_by_site_in_hse06_ev": [null, 5.01, 5.04, 5.53, 5.28, 4.67], "notes_on_hse06": ["At 1 of the 6 sites there is no value, as a carrier lay away from the defect, the orbital nearest the gap wasn't the defect's, the changed state wasn't found on it, or a calculation failed. The mean leaves such sites out.", "At 2 of the 6 sites it lies within the conduction band."]}, {"from_charge": "0", "to_charge": "+1", "above_valence_edge_in_hse06_ev": {"mean": 2.15, "standard_deviation": 0.56, "sites": 6}, "below_conduction_edge_in_hse06_ev": {"mean": 3.12, "standard_deviation": 0.58, "sites": 6}, "above_valence_edge_by_site_in_hse06_ev": [2.6, 2.55, 1.36, 2.27, 2.58, 1.53]}, {"from_charge": "0", "to_charge": "−1", "above_valence_edge_in_hse06_ev": {"mean": 5.26, "standard_deviation": 0.24, "sites": 5}, "below_conduction_edge_in_hse06_ev": {"mean": 0.01, "standard_deviation": 0.25, "sites": 5}, "above_valence_edge_by_site_in_hse06_ev": [null, 5.62, 4.97, 5.3, 5.32, 5.11], "notes_on_hse06": ["At 1 of the 6 sites there is no value, as a carrier lay away from the defect, the orbital nearest the gap wasn't the defect's, the changed state wasn't found on it, or a calculation failed. The mean leaves such sites out.", "At 2 of the 6 sites it lies within the conduction band."]}, {"from_charge": "−1", "to_charge": "0", "above_valence_edge_in_hse06_ev": {"mean": 2.98, "standard_deviation": 0.25, "sites": 6}, "below_conduction_edge_in_hse06_ev": {"mean": 2.28, "standard_deviation": 0.27, "sites": 6}, "above_valence_edge_by_site_in_hse06_ev": [3.01, 3.18, 2.54, 3.13, 3.17, 2.87]}], "u_by_charge_in_hse06_ev": {"+2": {"mean": 0.71, "standard_deviation": 0.25, "sites": 6}, "+1": {"mean": 0.3, "standard_deviation": 0.56, "sites": 6}, "0": {"mean": 0.66, "standard_deviation": 0.24, "sites": 6}}, "states_in_hse06": [{"charge": "+3", "sites_where_it_is_the_lowest_of_the_charges_tried_somewhere_in_the_gap": 6, "sites_by_unpaired_electrons": {"0": 6}, "bonds_of_the_added_W": {"O": {"mean_number": 5.3, "mean_length_angstrom": 1.88}}, "formation_energy_in_r2scan_ev": {"mean": -1.41, "standard_deviation": 0.72, "sites": 6}}, {"charge": "+2", "sites_by_where_its_carriers_lie": {"on or beside the defect": 6}, "sites_where_it_is_the_lowest_of_the_charges_tried_somewhere_in_the_gap": 6, "sites_by_unpaired_electrons": {"1": 6}, "sites_by_element_with_most_spin": {"W": 6}, "spin_on_the_added_W_where_the_state_has_unpaired_electrons": {"mean": 0.7, "standard_deviation": 0.02, "sites": 6}, "bonds_of_the_added_W": {"O": {"mean_number": 5.3, "mean_length_angstrom": 1.95}}, "formation_energy_in_r2scan_ev": {"mean": 0.46, "standard_deviation": 0.61, "sites": 6}}, {"charge": "+1", "sites_by_where_its_carriers_lie": {"on or beside the defect": 6}, "sites_where_it_is_the_lowest_of_the_charges_tried_somewhere_in_the_gap": 5, "sites_by_unpaired_electrons": {"2": 4, "0": 2}, "sites_by_element_with_most_spin": {"W": 4}, "spin_on_the_added_W_where_the_state_has_unpaired_electrons": {"mean": 1.43, "standard_deviation": 0.03, "sites": 4}, "bonds_of_the_added_W": {"O": {"mean_number": 4.7, "mean_length_angstrom": 1.96}}, "formation_energy_in_r2scan_ev": {"mean": 2.93, "standard_deviation": 0.61, "sites": 6}}, {"charge": "0", "sites_by_where_its_carriers_lie": {"on or beside the defect": 6}, "sites_where_it_is_the_lowest_of_the_charges_tried_somewhere_in_the_gap": 6, "sites_by_unpaired_electrons": {"1": 6}, "sites_by_element_with_most_spin": {"W": 6}, "spin_on_the_added_W_where_the_state_has_unpaired_electrons": {"mean": 0.72, "standard_deviation": 0.05, "sites": 6}, "bonds_of_the_added_W": {"O": {"mean_number": 4.3, "mean_length_angstrom": 1.98}, "La": {"mean_number": 0.3, "mean_length_angstrom": 3.36}}, "formation_energy_in_r2scan_ev": {"mean": 5.69, "standard_deviation": 0.52, "sites": 6}}, {"charge": "−1", "sites_by_where_its_carriers_lie": {"on or beside the defect": 6}, "sites_where_it_is_the_lowest_of_the_charges_tried_somewhere_in_the_gap": 6, "sites_by_unpaired_electrons": {"2": 4, "0": 2}, "sites_by_element_with_most_spin": {"W": 4}, "spin_on_the_added_W_where_the_state_has_unpaired_electrons": {"mean": 1.42, "standard_deviation": 0.09, "sites": 4}, "bonds_of_the_added_W": {"O": {"mean_number": 4.3, "mean_length_angstrom": 2.04}, "Al": {"mean_number": 0.3, "mean_length_angstrom": 2.69}}, "formation_energy_in_r2scan_ev": {"mean": 9.06, "standard_deviation": 0.42, "sites": 6}}], "film": {"cells": 6, "atoms_in_a_cell": {"Al": 21, "La": 21, "O": 63}, "atoms_of_all_its_cells_by_number_of_bonds_in_r2scan": {"Al": {"4": 109, "5": 17}, "La": {"5": 3, "6": 33, "7": 62, "8": 23, "9": 5}, "O": {"3": 127, "4": 239, "5": 12}}, "density_in_r2scan_rvv10_g_per_cm3": 4.96, "static_dielectric_constant_in_r2scan": 16.1, "electronic_dielectric_constant_in_r2scan": 3.51, "gap_in_hse06_ev": 5.27, "gap_in_r2scan_ev": 4.18, "cells_found_to_trap_one_hole_stably_with_nothing_added_in_hse06": "6 of 6", "level_of_that_hole_above_valence_edge_in_hse06_ev": {"mean": 0.91, "standard_deviation": 0.12, "sites": 6}, "cells_found_to_trap_one_electron_stably_with_nothing_added_in_hse06": "6 of 6", "level_of_that_electron_above_valence_edge_in_hse06_ev": {"mean": 4.81, "standard_deviation": 0.15, "sites": 6}}, "run_times": ["a batch of r²SCAN relaxations in our DFT code, 152 runs (105 atoms): 17 to 1,033 s each on 16 vCPUs (AMD EPYC, Intel Xeon).", "a batch of r²SCAN single points in our DFT code, 6 runs (105 atoms): 11 to 14 s each on 16 vCPUs (AMD EPYC).", "a batch of HSE06 relaxations in our DFT code, 48 runs (105 atoms): 97 to 1,624 s each on 16 vCPUs (AMD EPYC).", "a batch of HSE06 single points in our DFT code, 12 runs (105 atoms): 31 to 2,402 s each on 16 vCPUs (AMD EPYC)."]}